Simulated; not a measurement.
{"formula": "K3BrF6", "space_group": "P2_1/c", "property": "refractive index and optical absorption", "method": {"name": "r²SCAN by independent particles, moved to HSE06's gap, without excitons, local fields, phonons or spin–orbit coupling", "program": "dft", "known_error": "In our tests on 54 crystals with direct gaps over 1.2 eV, it missed the refractive index measured below the gap by 3% on average, while Abbe numbers were about a quarter too high, and absorption near the edge was often only half the measured."}, "notes": ["Local fields, which are strong in a molecule or a molecular ion, would lower the index most along its bonds, and can halve the birefringence.", "The onsets rest on HSE06's gap, which is too narrow in such halides, and leave out excitons, which lower a real edge and so take back part of that error. In our tests on five, that gap lay from 1.5 eV under the measured edge of absorption to 0.3 above it.", "Coordinates of k are in the reciprocal axes of the conventional cell.", "The remaining notes are on the crystal's structure and ground state.", "The gap of a halide in r²SCAN is typically 25 to 35% too narrow, by our tests."], "caution": "Some of these results are doubtful; see the notes after them.", "values": {"refractive_index_at_long_wavelengths": 1.5, "electronic_permittivity": 2.25, "refractive_index_at_589_nm": 1.52, "refractive_index_at_589_nm_by_polarisation": {"at 44° from a": 1.38, "along b": 1.58, "at 24° from c": 1.59}, "birefringence_at_long_wavelengths": 0.197, "birefringence_at_589_nm": 0.214, "abbe_number": 38, "onset_of_direct_absorption_at_1_per_μm_eV": 5.04, "onset_above_band_gap_eV": 0.01, "onset_of_direct_absorption_at_10_per_μm_eV": 5.13, "direct_absorption_at_589_nm_per_μm": 0, "efficiency_of_an_ideal_solar_cell_0.5_μm_thick_by_direct_absorption_percent": 0.0}, "structure": {"cell": {"a": 4.293, "b": 6.91, "c": 13.807, "beta": 110.6}, "sites": [["K", "2a", 0, 0, 0], ["K", "4e", 0.2763, 0.1562, 0.7392], ["Br", "2d", 0.5, 0, 0.5], ["F", "4e", 0.1444, 0.5087, 0.6934], ["F", "4e", 0.2863, 0.6254, 0.0833], ["F", "4e", 0.4931, 0.7585, 0.4311]], "relaxed_in": "r²SCAN", "starting_structure": "a calculated one from the Alexandria database"}, "ground_state": {"method": "r²SCAN", "program": "dft", "energy_above_hull_meV_per_atom": 46, "magnetic_order": "none"}, "notes_on_the_results": {"notes": ["Every transition is moved up by 1.46 eV, which makes the least direct gap 5.03 eV, as in HSE06. That is also its band gap.", "The transition across r²SCAN's least direct gap, at the zone-boundary point k = (0.5, 0, −1), is weak: its Kane energy 2|p|²/m is 0.03 eV, as a mean over polarisations. Several states lie at each end, and the Kane energy is summed over those at one end. The first transition at that point whose mean Kane energy is 1 eV or more lies 1.97 eV higher. But absorption is strong just above that gap, so the transition across the least direct gap doesn't describe the edge.", "The polarisations' onsets lie close together: their spread, from where one reaches 1 per μm to where all do, is 0.05 eV.", "Up to 12 eV, the mean ε₂, smoothed by 0.1 eV, has 5 peaks, of which the lowest in energy and the most prominent are 0.98 at 5.4 eV, 7.2 at 7.2 eV, 0.74 at 7.9 eV and 6.3 at 9.2 eV.", "Spin–orbit coupling, which is left out, narrows the band gap by 0.06 eV, and may move the onsets by as much."]}, "run_times": {"this_property": ["HSE06 single point with band energies (20 atoms, 20 k-points, bands at 7 k-points): 37 s on 16 vCPUs (Intel Xeon).", "r²SCAN single point with independent-particle optics (20 atoms, 48 k-points, 12-point k-mesh for the optics, 151 bands, k·p interpolation between the k-points): 70 s on 4 vCPUs (Intel Xeon).", "r²SCAN single point with independent-particle optics (20 atoms, 48 k-points, 1 k-point for the optics, 40 empty bands): 37 s on 4 vCPUs (Intel Xeon).", "Together these used 17 vCPU-minutes."]}}